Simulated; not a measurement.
{"formula": "Ni3Cu", "space_group": "P-6m2", "property": "surface energy and work function", "of": {"face": "(0 0 0 1)", "terminations": ["Ni, with Ni at 2.00 Å and Ni at 4.00 Å beneath it as cut", "Cu, with Ni at 2.08 Å beneath it as cut"]}, "method": {"name": "r²SCAN on a slab", "program": "dft", "known_error": "In our r²SCAN tests on four faces of Fe and Ni, work functions were 0.25 to 1.0 eV too low, and Fe's mean surface energy matched measurement; other magnets' are untested."}, "notes": ["The slab was started in the crystal's magnetic order, and no other was tried at the face.", "The surface stress is rough: in our test on one face of a metal, it went from 0.8 to 1.9 N/m with the mesh and the thickness.", "The moments are sizes, for each element's outermost atoms, however deep those lie. Each is within a sphere whose radius is about 0.4 of its atom's shortest bond, so a change in that bond at the face changes the value by that alone.", "The cut breaks 56.9 Ni–Cu (2.52 Å) bonds per nm², for the two new faces together.", "The slab's two sides differ, so its energy and stress are their means, and any pair of numbers is in the order of the terminations.", "The slab is bare and stoichiometric. A learned potential (PET-OMat) chose its cut and starting positions, from which r²SCAN relaxed it, with its middle held. A reconstruction may have been missed, and no other thickness was tried.", "The remaining notes are on the crystal's structure and ground state.", "r²SCAN can give a metal moments that are too large, or that the real one lacks, and can choose the wrong order."], "caution": "The crystal's structure or ground state is in some doubt; see the notes after the results.", "values": {"mean_surface_energy_J_per_m2": 1.8, "work_function_eV": [4.92, 4.97], "mean_tensile_surface_stress_averaged_over_directions_N_per_m": 2.0, "outer_atoms_move_out_from_slab_middle_A": [{"Ni": -0.01}, {"Cu": -0.03}], "moment_within_spheres_of_topmost_atoms_μB": [{"Ni": 0.86}, {"Ni": 0.67}], "their_moment_within_spheres_in_the_crystal_μB": [{"Ni": 0.72}, {"Ni": 0.72}]}, "structure": {"cell": {"a": 2.468, "c": 8.165}, "sites": [["Ni", "1a", 0, 0, 0], ["Ni", "2h", "1/3", "2/3", 0.2452], ["Cu", "1b", 0, 0, 0.5]], "relaxed_in": "r²SCAN", "starting_structure": "a calculated one from the Alexandria database", "slab": {"atoms": 8, "thickness_A": 16.3, "surface_cell": {"a": 2.47, "b": 2.47, "gamma": 120.0}}}, "ground_state": {"method": "r²SCAN", "program": "dft", "energy_above_hull_meV_per_atom": 48, "magnetic_order": "antiferromagnetic", "kind_of_order_is_decided_in_this_method": false}, "notes_on_the_results": {"notes": ["The remaining notes are on the crystal's structure and ground state.", "Another structure of this formula, one from Alexandria in space group R-3m, lies 22 meV per atom below the crystal.", "The magnetic order is undecided, since the lowest states are too close to rank with confidence."]}, "run_times": {"this_property": ["The learned potential PET-OMat, first guess at the structure, which DFT may not use (8 atoms): 8 s on 4 vCPUs (AMD EPYC).", "The learned potential PET-OMat, screening and relaxations of candidate slabs, 3 runs (at most 96 atoms): from 34 s (1 face) to 1.9 min (13 faces) on 16 vCPUs (AMD EPYC), summing to 3.4 min.", "r²SCAN relaxation in a fixed cell, 4 runs (spin-polarised, cell with vacuum, 4 steps): from 23 s (8 atoms, 225 k-points) to 4.4 min (40 atoms, 45 k-points) on 16 vCPUs, summing to 11 min.", "r²SCAN single point, 2 runs (8 atoms, spin-polarised): 69 s (1,936 k-points) and 2.5 min (484 k-points, cell with vacuum) on 4 vCPUs.", "r²SCAN single point, 5 runs (spin-polarised): from 95 s (8 atoms, 2,728 k-points) to 6.2 min (40 atoms, 88 k-points, cell with vacuum) on 16 vCPUs (AMD EPYC), summing to 19 min.", "Together these used 9.1 vCPU-hours.", "These runs were for 4 cuts of its faces together."]}}